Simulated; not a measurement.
{"formula": "Rb2KScF6", "space_group": "I4/m", "property": "band gap under pressure", "method": {"name": "r²SCAN, from cells of slightly less and more volume with the shape and atoms relaxed, at 0 K", "program": "dft", "known_error": "In our tests of r²SCAN on nine mostly stiff crystals without moments, the gap's dE/d ln V was on average 1.0 eV from the measured one and its dE/dP 7 meV per GPa, though a soft crystal's error per GPa can be many times that."}, "notes": ["The remaining notes are on the crystal's structure and ground state.", "The gap of a halide in r²SCAN is typically 25 to 35% too narrow, by our tests."], "caution": "Some of these results are doubtful; see the notes after them.", "values": {"gap_slope_with_pressure_meV_per_GPa": 136, "gap_slope_with_log_volume_eV": -5.18, "least_direct_gap_slope_with_log_volume_eV": -5.7, "hydrostatic_bulk_modulus_GPa": 38.1}, "structure": {"cell": {"a": 6.298, "c": 9.151}, "sites": [["Rb", "4d", 0, 0.5, 0.25], ["K", "2a", 0, 0, 0], ["Sc", "2b", 0, 0, 0.5], ["F", "4e", 0, 0, 0.2789], ["F", "8h", 0.2239, 0.3379, 0]], "relaxed_in": "r²SCAN", "starting_structure": "a measured one from the Crystallography Open Database"}, "ground_state": {"method": "r²SCAN", "program": "dft", "energy_above_hull_meV_per_atom": 0, "band_gap_eV": 7.55, "magnetic_order": "none"}, "notes_on_the_results": {"notes": ["With 2% less and more volume (steps of 0.02 in ln V), and the shape and atoms relaxed, the pressure changes by +0.80 and −0.72 GPa, which is a bulk modulus of 38.1 GPa. Each 1% of volume changes a by 0.38% and c by 0.24%.", "The r²SCAN gap changes by +104 meV when squeezed and by −103 meV when stretched, so dE/d ln V is −5.18 eV and dE/dP is 135.8 meV per GPa.", "The least direct gap changes by +115 meV when squeezed and by −113 meV when stretched, so its dE/d ln V is −5.70 eV and its dE/dP is 149.5 meV per GPa.", "Its elastic constants didn't settle whether the structure is mechanically stable, and these results are for it with its symmetry kept."]}, "run_times": {"this_property": ["r²SCAN relaxation in a fixed cell, 5 runs (10 atoms, 6×6×6 k-mesh): from 5 s (1 step) to 16 s (4 steps) on 16 vCPUs (AMD EPYC), summing to 45 s.", "r²SCAN single point with band energies, 3 runs (10 atoms, 4×4×4 k-mesh, bands at 44 k-points): 8 to 10 s each on 4 vCPUs (AMD EPYC), summing to 28 s.", "Together these used 14 vCPU-minutes."]}}